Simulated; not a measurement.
{"formula": "SnGe2Te2Se", "space_group": "Cmc2_1", "property": "orbital make-up of the electronic states", "method": {"name": "r²SCAN+rVV10, with Löwdin's projections of the states", "program": "our DFT code", "known_error": "In our tests on 61 crystals, our DFT code and VASP agreed within 0.05 eV on a centre and 1 point on a share nine times in ten, but another choice of orbitals often changes a share by 10 to 60% of itself, and typically moves a centre by 0.1 eV, or by 0.3 for an early metal's d and 0.7 for a metal's p."}, "notes": ["Our DFT code projects the states on free atoms' orbitals, made orthogonal by Löwdin's method, and our own script averages over energy, so counts and shares are approximate.", "A shell's centre is the mean energy of the middle 80% of its filled states, over all its element's atoms, and its marks are the means around their 10% and 90% points. Its count includes its share of the bonds, so a formally empty shell has one too.", "Energies are from the valence-band top, and states are counted down to −17 eV. A shell may have gaps between its marks, so its centre is a mean and needn't be a level. Weight in a distant band can pull a mark far out, and the centre too.", "The shares of the highest filled and the lowest empty state are means over any states that are degenerate with them. Those within 0.3 eV can differ, since a flatter band nearby can outweigh that state.", "The rest of the states lies in shells that aren't named, such as most elements' outer s, or in no orbital, as between the atoms.", "These states are calculated without spin–orbit coupling, which would split Se 4p, Sn 5p and Te 5p."], "caution": "The crystal's structure or ground state is in some doubt; see the notes after the results.", "values": {"filled_shells": {"Sn 5s": {"electrons_per_atom": 1.9, "centre_eV": -6.14, "lower_mark_eV": -9.2, "upper_mark_eV": -1.4}, "Sn 5p": {"electrons_per_atom": 1.9, "centre_eV": null, "lower_mark_eV": null, "upper_mark_eV": -1.1}, "Ge 4s": {"electrons_per_atom": 1.9, "centre_eV": -7.17, "lower_mark_eV": -11.1, "upper_mark_eV": -1.2}, "Ge 4p": {"electrons_per_atom": 2.1, "centre_eV": null, "lower_mark_eV": null, "upper_mark_eV": -1.1}, "Te 5s": {"electrons_per_atom": 1.8, "centre_eV": -11.11, "lower_mark_eV": -12.1, "upper_mark_eV": -6.4}, "Te 5p": {"electrons_per_atom": 4.2, "centre_eV": -2.66, "lower_mark_eV": -6.3, "upper_mark_eV": -0.8}, "Se 4p": {"electrons_per_atom": 4.4, "centre_eV": -3.36, "lower_mark_eV": -7.2, "upper_mark_eV": -1.2}}, "shares_within_0.3_eV_of_the_valence_band_top_percent": {"Te 5p": 46, "Se 4p": 15, "Ge 4s": 15, "Ge 4p": 12, "Sn 5p": 4, "Sn 5s": 4, "Te 5s": 1, "the rest": 2}, "shares_within_0.3_eV_of_the_conduction_band_bottom_percent": {"Ge 4p": 41, "Sn 5p": 33, "Te 5p": 11, "Se 4p": 4, "Te 5s": 3, "Sn 5s": 2, "Ge 4s": 1, "the rest": 5}, "shares_of_the_highest_filled_state_percent": {"Te 5p": 55, "Se 4p": 20, "Ge 4s": 13, "Sn 5s": 4, "Ge 4p": 4, "Sn 5p": 2, "the rest": 1}, "shares_of_the_lowest_empty_state_percent": {"Ge 4p": 47, "Sn 5p": 31, "Te 5p": 9, "Se 4p": 3, "Sn 5s": 2, "Te 5s": 2, "Ge 4s": 1, "the rest": 5}}, "structure": {"cell": {"a": 11.629, "b": 11.333, "c": 6.115}, "sites": [["Sn", "4a", 0, 0.1656, 0], ["Ge", "8b", 0.1623, 0.3202, 0.4842], ["Te", "8b", 0.1735, 0.3507, 0.9551], ["Se", "4a", 0, 0.1726, 0.466]], "relaxed_in": "r²SCAN+rVV10", "starting_structure": "a calculated one from the Alexandria database"}, "ground_state": {"method": "r²SCAN+rVV10", "program": "our DFT code", "energy_above_hull_meV_per_atom": 147, "magnetic_order": "none"}, "notes_on_the_results": {"notes": ["Part of Sn 5p lies far down, among the s bands, which pull its lower mark down to −10.4 eV, and can pull its centre too, which comes out at −3.30 eV, so neither is given as a value.", "Part of Ge 4p lies far down, among the s bands, which pull its lower mark down to −10.4 eV, and can pull its centre too, which comes out at −3.49 eV, so neither is given as a value.", "The remaining notes are on the crystal's structure and ground state.", "In r²SCAN+rVV10, a gap as narrow as this crystal's is often half the real one, or less."]}, "run_times": {"this_property": ["Our DFT code, r²SCAN+rVV10 single point with density of states (12 atoms, 80 k-points, 441-point k-mesh for the density of states): 54 s on 16 vCPUs (AMD EPYC)."]}}